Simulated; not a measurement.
{"formula": "Ca3SbBO3", "space_group": "P6_3/mmc", "property": "point defect", "of": {"defect": "N on O's site"}, "method": {"name": "HSE06 supercell at one k-point, with the atoms held where r²SCAN left them after a search in PBEsol, and corrected for its size", "program": "VASP 6.6.1, with our DFT code for the band gap and the permittivities, and pydefect 0.10.1 for the correction", "known_error": "Only two deep acceptors' levels were checked, which were 0.06 and 0.13 eV deeper than measured; it binds localised holes less deeply than our study in r²SCAN, by up to 2 eV in the widest gaps."}, "notes": ["Charges from +1 to −1 were calculated, in a supercell of 64 atoms whose images lie 10.3 Å apart. There, at one mean-value k-point, away from Γ, VASP relaxed eight defect structures with PBEsol, and then, with r²SCAN, the best at each charge that the defect held. A relaxation stops, often at its first step in the second functional, once it is predicted to gain under 4 meV more in the first or 8 meV in the second, and that gain is counted. One that runs out of steps may have up to 50 meV left. The size correction (after Kumagai and Oba) uses a static permittivity of 10.0 to 13.8 by axis.", "Only the nearest neighbours are listed, so longer bonds may be left out.", "The remaining notes are on the crystal's structure and ground state.", "The gap in r²SCAN is typically 20 to 30% too narrow, by our tests.", "With spin–orbit coupling a gap in r²SCAN is usually too narrow, so it needn't be nearer the real one than the gap without."], "caution": "Some of these results are doubtful; see the notes after them.", "structure": {"cell": {"a": 5.132, "c": 12.781}, "sites": [["Ca", "2b", 0, 0, 0.25], ["Ca", "4f", "1/3", "2/3", 0.6135], ["Sb", "2a", 0, 0, 0], ["B", "2c", "1/3", "2/3", 0.25], ["O", "6h", 0.4879, 0.9758, 0.25]], "relaxed_in": "r²SCAN", "starting_structure": "a calculated one, made by putting other elements into a structure from the Materials Project or the Crystallography Open Database and relaxing it with the learned potential PET-OMat"}, "values": {"host_band_gap_eV": 2.89, "stable_charges": [0, -1], "further_charges_may_be_stable": true, "transition_levels": [{"charges": "0/-1", "above_valence_band_eV": null, "below_conduction_band_eV": null}]}, "ground_state": {"method": "r²SCAN", "program": "our DFT code", "energy_above_hull_meV_per_atom": 0, "magnetic_order": "none"}, "notes_on_the_results": {"notes": ["VASP then ran HSE06 on two of the defect's structures and on the perfect cell, with the atoms held. Those are the states that were stable in r²SCAN or might become so, and the hybrid hasn't tested any other charge. The valence-band top is the perfect cell's highest level, moved by r²SCAN's step from its k-point to the true top, and the gap of 2.9 eV is HSE06's by our DFT code. These values leave out spin–orbit coupling, which narrows the ground state's gap by 0.16 eV.", "As the Fermi level rises through the gap, the defect's charge goes from 0 to −1. (0/−1) isn't settled: at a charge of 0, the study in r²SCAN, with self-interaction taken out, traps its hole, and the hybrid binds it less than that study does, and by under 0.6 eV if at all, on a structure from that study. It isn't known whether the defect can turn positive.", "Counting from the valence-band top, the study from r²SCAN's energies, in the same gap, has (0/−1) at 0.58 eV. That study's energy at a charge of 0 isn't plain r²SCAN's, whose self-interaction tends to spread a carrier. The trapped hole's energy is taken from its orbital, as calculated in the same structure without that carrier.", "At a charge of −1, it has 1 B at 1.39 Å, where O had 1 B at 1.37 Å.", "With self-interaction taken out, the study in r²SCAN traps a hole 0.58 eV from the valence-band top, at a charge of 0. Methods can differ by half an eV or more on such a carrier, even on one structure.", "These further numbers aren't settled. A state at a charge of 0 isn't counted, since a carrier is bound less than in r²SCAN with its self-interaction taken out. If it is counted, then by HSE06's own states, at 0 and −1, (0/−1) lies 0.12 eV above the valence-band top.", "No starting structure put a second hole into the first one's distortion, so a state with two may lie lower than any here, which would deepen its level or add one.", "HSE06 often makes so wide a gap too narrow, by a few tenths of an eV or, in the widest, by over 2 eV, so levels may lie further from one edge or both than is given, and one just inside the true gap may be missed."]}, "run_times": {"this_property": ["Our DFT code, r²SCAN single point (16 atoms, 50 k-points): 10 s on 4 vCPUs (Intel Xeon).", "Our DFT code, HSE06 single point with band energies (16 atoms, 50 k-points, bands at 1 k-point): 49 s on 16 vCPUs (Intel Xeon).", "Our DFT code, r²SCAN single point with band energies (16 atoms, 108 k-points, bands at 4 k-points): 16 s on 4 vCPUs (Intel Xeon).", "Our DFT code, r²SCAN DFPT Γ-point phonons, permittivity and Born charges with their ground state (16 atoms, 81 k-points, further k-points of its own for the field's response): 46 s on 16 vCPUs (AMD EPYC).", "pydefect, finite-size charge corrections, 17 runs: 2 to 4 s each on 4 vCPUs (Intel Xeon), summing to 45 s.", "Its runs, timed or not, include those on the perfect crystal, and the semilocal search for the defect's structures."]}}